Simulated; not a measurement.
{"material": "amorphous Hf₀.₆Ta₀.₄O₂.₂ on Ga₂AsP", "family": "amorphous insulators on silicon, germanium and other cubic channels", "design": {"channel": "Ga2AsP", "host": "Hf", "guest": "Ta", "share": 0.4, "nitrogen": 0}, "what": "one cell of amorphous Hf₀.₆Ta₀.₄O₂.₂", "formula": "Hf18Ta12O66", "method": "Quenched from the melt with the learned potential PET-MAD, which also gave the vibrations, and relaxed with its cell in r²SCAN (our DFT code). The gap with vibrations is from one snapshot, so its difference from the gap at rest is noisy. A gap is at Γ. It passes over one filled level for every 20 anions, and up to as many empty ones that are spread over fewer than ten atoms. The optical permittivity is from r²SCAN in VASP.", "check_against_measurements": {"summary": "This method failed its check, against internal photoemission from one group on 12 channels and photoemission from seven groups on silicon. Between channels, a change in the insulator's conduction edge over the channel's valence edge was 0.68 eV off (root mean square), where 0.5 was allowed and predicting no change gives 0.70. A change of insulator was 0.69 eV off for electrons, against 0.64, and 0.87 for holes, against 0.92. Without silica, both were about twice as far off as predicting no change. Against internal photoemission, the conduction edges of insulators other than silica lay 0.5 eV too low on silicon, on average, and 0.5 eV too high on germanium. Barriers for holes were 0.7 eV too high on average, and Al₂O₃'s and HfO₂'s on silicon 0.9 to 2.3 eV too high. Nine of the alloy channels weren't compared, SiGe among them. The channel's gap, which the barrier for electrons subtracts, is unchecked, as are the density, the permittivity and the bonds.", "properties": {}}, "caveats": ["By our own rule, a cell is partly crystallised if its cations' strongest Bragg peak is over half a perfect crystal's. Glassy ones have 0.15 to 0.4 of it, and some lie between.", "The hybrid's gaps of these glasses can miss those of real films by about 2 eV either way. Silica's is 9.9 eV against a measured 8.9 (Afanas'ev and Stesmans, 2000)."], "quench_ps": 14.1, "partly_crystallised": false, "density_g_cm3": 7.596, "optical_permittivity_zz": 3.871, "gap_ev": {"r2scan": 4.096, "hse06": 5.172, "dielectric_dependent_pbe0": 6.02, "dielectric_dependent_pbe0_with_vibrations": 5.961}, "cations": {"Hf": {"anions_around": 6.278, "median_bond_angstrom": 2.103}, "Ta": {"anions_around": 5.417, "median_bond_angstrom": 1.96}}, "largest_force_left_ev_angstrom": 0.058, "structure_from_learned_potential": {"lattice_angstrom": [[11.202, 0.0, 0.0], [0.0, 11.202, 0.0], [0.0, 0.0, 11.202]], "sites_fractional": [["Ta", 0.3196, 0.9325, 0.8586], ["Hf", 0.8073, 0.8258, 0.05], ["O", 0.7779, 0.2498, 0.0715], ["Hf", 0.6177, 0.2891, 0.9996], ["O", 0.2579, 0.2166, 0.0944], ["O", 0.6724, 0.8491, 0.1714], ["O", 0.2283, 0.0612, 0.8004], ["Hf", 0.1186, 0.1442, 0.6843], ["O", 0.9582, 0.708, 0.4626], ["O", 0.1973, 0.0851, 0.2876], ["O", 0.5137, 0.7735, 0.3091], ["O", 0.0705, 0.5892, 0.29], ["Hf", 0.6109, 0.0378, 0.8489], ["O", 0.6391, 0.3239, 0.5924], ["O", 0.6982, 0.0982, 0.2651], ["O", 0.3215, 0.5959, 0.2738], ["O", 0.5147, 0.4721, 0.7114], ["O", 0.2134, 0.474, 0.8232], ["O", 0.889, 0.8671, 0.6557], ["O", 0.3179, 0.4689, 0.0822], ["Hf", 0.944, 0.2499, 0.4777], ["O", 0.9846, 0.0717, 0.7979], ["Ta", 0.8574, 0.9525, 0.7965], ["O", 0.3709, 0.3038, 0.8816], ["Ta", 0.3645, 0.7195, 0.3889], ["O", 0.749, 0.6607, 0.0824], ["Ta", 0.017, 0.7544, 0.2998], ["O", 0.7287, 0.0283, 0.6968], ["O", 0.9513, 0.7697, 0.1518], ["O", 0.9916, 0.5729, 0.8811], ["Hf", 0.1241, 0.2342, 0.2329], ["Ta", 0.1827, 0.5446, 0.1707], ["Ta", 0.8385, 0.1323, 0.183], ["Ta", 0.5371, 0.4749, 0.5294], ["O", 0.8622, 0.9855, 0.1187], ["O", 0.8529, 0.3457, 0.8498], ["O", 0.4565, 0.0392, 0.2423], ["Ta", 0.4041, 0.1174, 0.1091], ["O", 0.0192, 0.5434, 0.6051], ["O", 0.0263, 0.0781, 0.5323], ["O", 0.2946, 0.3339, 0.301], ["Hf", 0.6055, 0.947, 0.3144], ["Hf", 0.4352, 0.4276, 0.2266], ["Ta", 0.1005, 0.6993, 0.58], ["O", 0.8674, 0.4013, 0.4354], ["O", 0.728, 0.8779, 0.8897], ["O", 0.4597, 0.6285, 0.4846], ["Hf", 0.9877, 0.4368, 0.7578], ["O", 0.4864, 0.9152, 0.8752], ["O", 0.7728, 0.629, 0.3348], ["O", 0.7977, 0.1281, 0.4999], ["O", 0.7939, 0.0836, 0.9063], ["O", 0.9472, 0.1824, 0.3035], ["Ta", 0.404, 0.0044, 0.5703], ["Ta", 0.0758, 0.714, 0.9044], ["O", 0.3296, 0.0015, 0.0206], ["O", 0.1245, 0.7109, 0.7444], ["O", 0.341, 0.8897, 0.4434], ["O", 0.2379, 0.2771, 0.6553], ["O", 0.6729, 0.5682, 0.5397], ["O", 0.9524, 0.8331, 0.9086], ["Hf", 0.8471, 0.5555, 0.5051], ["O", 0.1149, 0.281, 0.4184], ["Hf", 0.6853, 0.4017, 0.7648], ["Hf", 0.9275, 0.2048, 0.928], ["O", 0.4917, 0.2873, 0.1319], ["O", 0.9885, 0.9217, 0.3568], ["O", 0.7505, 0.8915, 0.4039], ["O", 0.3527, 0.8959, 0.6856], ["O", 0.8244, 0.4897, 0.6853], ["O", 0.1788, 0.8042, 0.3094], ["O", 0.3624, 0.4218, 0.5478], ["O", 0.5583, 0.9857, 0.4905], ["O", 0.6317, 0.2336, 0.8252], ["O", 0.5437, 0.1116, 0.0053], ["Hf", 0.1612, 0.9678, 0.415], ["Hf", 0.2242, 0.3494, 0.9695], ["Hf", 0.6306, 0.1459, 0.5773], ["O", 0.4502, 0.1779, 0.5053], ["O", 0.9953, 0.2839, 0.6479], ["O", 0.1089, 0.8634, 0.5569], ["O", 0.529, 0.402, 0.3795], ["O", 0.6331, 0.4443, 0.9282], ["O", 0.0011, 0.1832, 0.0897], ["O", 0.2245, 0.8096, 0.9136], ["Hf", 0.3442, 0.4005, 0.7357], ["Hf", 0.2966, 0.2723, 0.4739], ["O", 0.1068, 0.3996, 0.1286], ["Hf", 0.8771, 0.9577, 0.4996], ["O", 0.5568, 0.5516, 0.1883], ["Ta", 0.6613, 0.6737, 0.224], ["O", 0.0815, 0.2875, 0.8674], ["O", 0.1426, 0.6503, 0.0539], ["O", 0.2381, 0.6605, 0.5028], ["O", 0.5055, 0.0759, 0.6989], ["O", 0.2488, 0.0831, 0.5403]]}, "structure_after_r2scan": {"lattice_angstrom": [[11.054, 0.139, -0.348], [0.139, 11.172, 0.186], [-0.348, 0.186, 11.417]], "sites_fractional": [["Ta", 0.3318, 0.9179, 0.8599], ["Hf", 0.7947, 0.8304, 0.0552], ["O", 0.7485, 0.2528, 0.0744], ["Hf", 0.5867, 0.305, 0.9897], ["O", 0.2548, 0.2159, 0.0905], ["O", 0.6657, 0.8511, 0.1768], ["O", 0.2336, 0.0452, 0.7948], ["Hf", 0.1246, 0.1372, 0.6774], ["O", 0.9544, 0.7101, 0.4604], ["O", 0.1909, 0.0894, 0.2893], ["O", 0.5071, 0.7709, 0.3085], ["O", 0.0681, 0.5882, 0.2919], ["Hf", 0.6167, 0.0498, 0.8513], ["O", 0.6437, 0.3204, 0.5987], ["O", 0.696, 0.0927, 0.2694], ["O", 0.3181, 0.5937, 0.2786], ["O", 0.516, 0.468, 0.7076], ["O", 0.2158, 0.4653, 0.8078], ["O", 0.8881, 0.8711, 0.6613], ["O", 0.3127, 0.4772, 0.0854], ["Hf", 0.9403, 0.2491, 0.4725], ["O", 0.9933, 0.0709, 0.7948], ["Ta", 0.8636, 0.9545, 0.7976], ["O", 0.3916, 0.3175, 0.9009], ["Ta", 0.3599, 0.7209, 0.3857], ["O", 0.7322, 0.6655, 0.0833], ["Ta", 0.0149, 0.7552, 0.3037], ["O", 0.7301, 0.0405, 0.7018], ["O", 0.9409, 0.7716, 0.1584], ["O", 0.0116, 0.5685, 0.8767], ["Hf", 0.1138, 0.2402, 0.2314], ["Ta", 0.1755, 0.5418, 0.1769], ["Ta", 0.8232, 0.1379, 0.1792], ["Ta", 0.5342, 0.4713, 0.5333], ["O", 0.8441, 0.9911, 0.1145], ["O", 0.8649, 0.3409, 0.8464], ["O", 0.4523, 0.0351, 0.2384], ["Ta", 0.404, 0.114, 0.1014], ["O", 0.025, 0.5447, 0.6058], ["O", 0.03, 0.08, 0.5267], ["O", 0.2805, 0.344, 0.2976], ["Hf", 0.6069, 0.9436, 0.3201], ["Hf", 0.434, 0.4215, 0.2315], ["Ta", 0.1014, 0.6998, 0.5825], ["O", 0.8609, 0.4056, 0.4408], ["O", 0.7333, 0.8858, 0.8882], ["O", 0.455, 0.6279, 0.4888], ["Hf", 0.9995, 0.4333, 0.7556], ["O", 0.4992, 0.9195, 0.8824], ["O", 0.7679, 0.6291, 0.3342], ["O", 0.8008, 0.1225, 0.4986], ["O", 0.8051, 0.0879, 0.9024], ["O", 0.9354, 0.2009, 0.297], ["Ta", 0.4103, 0.9989, 0.5731], ["Ta", 0.0861, 0.7133, 0.9031], ["O", 0.3308, 0.9966, 0.0134], ["O", 0.1237, 0.7231, 0.743], ["O", 0.3418, 0.8873, 0.4471], ["O", 0.2533, 0.2623, 0.6586], ["O", 0.6695, 0.5645, 0.5358], ["O", 0.9607, 0.8313, 0.9115], ["Hf", 0.8444, 0.5578, 0.507], ["O", 0.111, 0.2812, 0.417], ["Hf", 0.6962, 0.401, 0.7683], ["Hf", 0.9437, 0.1971, 0.924], ["O", 0.4861, 0.2852, 0.138], ["O", 0.9873, 0.9257, 0.3474], ["O", 0.7549, 0.8839, 0.4124], ["O", 0.3664, 0.8891, 0.6888], ["O", 0.8311, 0.4932, 0.6857], ["O", 0.1804, 0.8042, 0.3102], ["O", 0.3556, 0.4208, 0.5495], ["O", 0.5607, 0.9824, 0.4918], ["O", 0.6274, 0.2407, 0.8308], ["O", 0.5404, 0.1156, 0.0023], ["Hf", 0.1639, 0.9679, 0.4111], ["Hf", 0.232, 0.3584, 0.9732], ["Hf", 0.6353, 0.1436, 0.5707], ["O", 0.4498, 0.1759, 0.4989], ["O", 0.0041, 0.2837, 0.6434], ["O", 0.0913, 0.8665, 0.5472], ["O", 0.5196, 0.3945, 0.3892], ["O", 0.6416, 0.4522, 0.9194], ["O", 0.993, 0.1817, 0.0932], ["O", 0.2489, 0.7853, 0.9149], ["Hf", 0.3504, 0.3909, 0.7342], ["Hf", 0.2949, 0.2749, 0.4721], ["O", 0.1015, 0.4022, 0.1187], ["Hf", 0.8924, 0.9487, 0.4989], ["O", 0.5484, 0.5476, 0.1893], ["Ta", 0.6506, 0.6734, 0.2213], ["O", 0.0936, 0.2857, 0.8721], ["O", 0.1335, 0.6592, 0.0658], ["O", 0.236, 0.6674, 0.5058], ["O", 0.5091, 0.0784, 0.6956], ["O", 0.2518, 0.0786, 0.5388]]}, "run_times": ["r²SCAN and HSE06 on the channel's crystal in our DFT code (8 atoms): 49 s on 16 vCPUs (AMD EPYC).", "melt, quench and vibrations of the glass with PET-MAD, 6 runs (96 atoms): 2,324 to 2,488 s each on 4 vCPUs (AMD EPYC).", "r²SCAN relaxation of the glass in our DFT code, 6 runs (96 atoms): 133 to 468 s each on 16 vCPUs (AMD EPYC, Intel Xeon).", "levels of the glass in our DFT code, once with HSE06 and twice with dielectric-dependent PBE0, 6 runs (96 atoms): 323 to 641 s each on 16 vCPUs (AMD EPYC, Intel Xeon).", "melt and quench of the insulator on the channel with PET-MAD, 10 runs (212 atoms): 892 to 2,143 s each on 16 vCPUs (AMD EPYC).", "r²SCAN relaxation of the stack in our DFT code, 10 runs (212 atoms): 195 to 753 s each on 16 vCPUs (AMD EPYC, Intel Xeon)."]}